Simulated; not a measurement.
{"formula": "CsRbPb2Sb2", "space_group": "P3m1", "property": "Bader charges", "method": {"name": "r²SCAN+rVV10, with Bader's analysis of the density", "program": "our DFT code", "known_error": "In our tests on over 100 crystals, our DFT code's and VASP's mean charges of an element differed by 0.01 e in the median, and by about 0.3 e at most, in perchlorates, where our DFT code's match a calculation with all the electrons."}, "notes": ["A Bader charge is not an oxidation state: in a salt it's usually smaller, and in an alloy it also counts how the atoms share the space.", "Our own script averages the atoms' charges, and gives any maximum of the density on a bond between two like atoms of a non-metal or metalloid to those atoms.", "The values leave out spin–orbit coupling.", "The remaining notes are on the crystal's structure and ground state.", "The ground state's two gaps alone don't show whether spin–orbit coupling has inverted the bands.", "Without spin–orbit coupling, the gap in r²SCAN+rVV10 of a compound of Pb, Bi or Po can be far wider than the real one, as it is in PbTe and Bi₂Te₃.", "With spin–orbit coupling a gap in r²SCAN+rVV10 is usually too narrow, unless the bands are inverted, so it needn't be nearer the real one than the gap without."], "values": {"mean_charges_e": {"Cs": 0.68, "Rb": 0.73, "Pb": 0.01, "Sb": -0.71}, "mean_basin_volumes_Å3": {"Cs": 41.7, "Rb": 31.3, "Pb": 41.8, "Sb": 44.9}}, "structure": {"cell": {"a": 4.591, "c": 13.497}, "sites": [["Cs", "1a", 0, 0, 0], ["Rb", "1b", "1/3", "2/3", 0.5007], ["Pb", "1c", "2/3", "1/3", 0.2159], ["Pb", "1c", "2/3", "1/3", 0.7013], ["Sb", "1a", 0, 0, 0.3211], ["Sb", "1b", "1/3", "2/3", 0.8065]], "relaxed_in": "r²SCAN+rVV10", "starting_structure": "a calculated one from the Open Quantum Materials Database"}, "ground_state": {"method": "r²SCAN+rVV10", "program": "our DFT code", "energy_above_hull_meV_per_atom": 14, "magnetic_order": "none"}, "run_times": {"this_property": ["Our DFT code, r²SCAN+rVV10 single point with Bader charges (6 atoms, 192 k-points): 25 s on 4 vCPUs (Intel Xeon)."]}}